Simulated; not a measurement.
{"formula": "Hf2Al6Ge", "space_group": "C2/m", "property": "plasma frequency and Fermi velocity", "method": {"name": "r²SCAN", "program": "The DFT code and BoltzTraP2 26.3.1", "known_error": "In our tests on 28 metals, its plasma frequencies missed the measured ones by 13% in the median and were mostly too high, most of all in the magnets Fe and FeSn, at 1.7 and 2.6 times the measured."}, "notes": ["BoltzTraP2 interpolated the bands from 1074 irreducible k-points. The sums over the Fermi surface are at 300 K, without spin–orbit coupling. The plasma frequency is Drude's, unscreened. All electrons are taken to have one mean free path λ, which isn't calculated. Correlations that make electrons heavier are left out."], "structure": {"cell": {"a": 13.181, "b": 3.936, "c": 6.409, "beta": 111.39}, "sites": [["Hf", "4i", 0.4476, 0, 0.699], ["Al", "4i", 0.1065, 0, 0.6575], ["Al", "4i", 0.2256, 0, 0.3501], ["Al", "4i", 0.3228, 0, 0.9964], ["Ge", "2a", 0, 0, 0]], "relaxed_in": "r²SCAN", "starting_structure": "a calculated one from the Alexandria database"}, "values": {"plasma_frequency_eV": 4.6, "rms_fermi_velocity_1e5_m_per_s": 5.7, "resistivity_times_mean_free_path_1e-16_ohm_m2": 14.4, "lowest_plasma_frequency_eV": 3.73, "highest_plasma_frequency_eV": 5.1, "resistivity_times_mean_free_path_along_best_axis_1e-16_ohm_m2": 11.8, "resistivity_times_mean_free_path_along_worst_axis_1e-16_ohm_m2": 20.0}, "ground_state": {"method": "r²SCAN", "program": "dft", "energy_above_hull_meV_per_atom": 114, "magnetic_order": "none"}, "notes_on_the_results": {"notes": ["The plasma frequency is 5.10 eV at 11° from [10−1], 4.84 along b and 3.73 at 29° from [101], with a root mean square of 4.60. On their own k-mesh, these sums have 0.43 states per eV and atom at the Fermi level.", "The resistivity times λ is 11.8 × 10⁻¹⁶ Ω m² at 15° from [10−1], 13.7 along b and 20.0 at 26° from [101], with a harmonic mean of 14.4."]}, "run_times": {"this_property": ["r²SCAN single point with band energies, 5 runs (9 atoms, 300 k-points): from 8 s (bands at 146 k-points) to 18 s (bands at 1,074 k-points) on 16 vCPUs, summing to 58 s.", "BoltzTraP2, band interpolation and Boltzmann transport, 3 runs (9 atoms, 5 bands): from 5 s (146 irreducible k-points) to 11 s (1,074 irreducible k-points) on 4 vCPUs (AMD EPYC), summing to 26 s.", "Together these used 17 vCPU-minutes."]}}